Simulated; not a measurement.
{"series": "The resistance of grain boundaries in WSi2 (C11b): twins by 180° about the boundary's normal", "what_changes": "the plane. A member keeps its usual name, which may be another description of the same boundary.", "about": "These values are gathered from the members' own records, and the series may have further members that aren't given here. A pair of members is compared in the methods that have both. The methods disagree on it if two put it in opposite orders, each by more than any stated margin, and it's otherwise too close to tell if one is within that margin. Signs are counted likewise. A percentage is null where the mean size is within the margin. Agreement between methods doesn't show that they're right.", "quantities": [{"quantity": "the specific resistance at 300 K, in fΩ m²", "methods_and_checks": [{"for": ["(101)[010] symmetric tilt boundary", "(102)[010] symmetric tilt boundary", "(103)[010] symmetric tilt boundary", "(104)[010] symmetric tilt boundary", "(111)[1-10] symmetric tilt boundary", "(112)[1-10] symmetric tilt boundary", "(113)[1-10] symmetric tilt boundary", "(114)[1-10] symmetric tilt boundary", "(201)[010] symmetric tilt boundary", "(203)[010] symmetric tilt boundary", "(211) twin boundary", "(212) twin boundary", "(213) twin boundary", "(221)[1-10] symmetric tilt boundary", "(301)[010] symmetric tilt boundary", "(311) twin boundary", "(312) twin boundary", "(314) twin boundary", "(321) twin boundary", "(323) twin boundary", "(332)[1-10] symmetric tilt boundary", "(411) twin boundary", "(413) twin boundary", "(433) twin boundary", "Σ5 (210)[001] symmetric tilt boundary", "Σ5 (310)[001] symmetric tilt boundary"], "about": "Landauer transmission from plane-wave DFT, in r²SCAN, PBEsol, LAK (the meta-GGA of Lebeda, Aschebrock and Kümmel) and PBEsol+SOC (with spin–orbit coupling), across one flat, ordered boundary that r²SCAN relaxed from potentials' proposals. The resistance leaves out the perfect crystals' ballistic one. We found no usable measurement of the resistance of a boundary or fault in such a compound. On elemental metals' clean boundaries this method missed its lab check, as in earlier studies, since real polycrystals resisted up to several times as much."}, {"for": ["(334)[1-10] symmetric tilt boundary"], "about": "Landauer transmission from plane-wave DFT, in r²SCAN, PBEsol and PBEsol+SOC (with spin–orbit coupling), across one flat, ordered boundary that r²SCAN relaxed from potentials' proposals. The resistance leaves out the perfect crystals' ballistic one. We found no usable measurement of the resistance of a boundary or fault in such a compound. On elemental metals' clean boundaries this method missed its lab check, as in earlier studies, since real polycrystals resisted up to several times as much."}], "members": [{"member": "(101)[010] symmetric tilt boundary", "note": "In r²SCAN, PBEsol, LAK and PBEsol+SOC: a crystal has few channels. In the transmission's longer slab r²SCAN leaves a force of 0.20 eV/Å on a relaxed atom.", "r²SCAN": 3.22, "PBEsol": 3.13, "LAK": 3.56, "PBEsol+SOC": 3.13}, {"member": "(102)[010] symmetric tilt boundary", "note": "Few or none of the search's random starts led straight to this form, so a lower one may well exist. In r²SCAN, PBEsol, LAK and PBEsol+SOC: a crystal has few channels. In the transmission's longer slab r²SCAN leaves a force of 0.13 eV/Å on a relaxed atom.", "r²SCAN": 9.64, "PBEsol": 9.03, "LAK": 9.81, "PBEsol+SOC": 8.49}, {"member": "(103)[010] symmetric tilt boundary", "note": "In r²SCAN, PBEsol, LAK and PBEsol+SOC: a crystal has few channels. ", "r²SCAN": 6.41, "PBEsol": 6.16, "LAK": 6.65, "PBEsol+SOC": 6.36}, {"member": "(104)[010] symmetric tilt boundary", "note": "In r²SCAN, PBEsol, LAK and PBEsol+SOC: a crystal has few channels. In PBEsol and PBEsol+SOC: the program didn't reach its target for the k-points. In the transmission's longer slab r²SCAN leaves a force of 0.13 eV/Å on a relaxed atom.", "r²SCAN": 10.4, "PBEsol": 9.58, "LAK": 10.8, "PBEsol+SOC": 9.56}, {"member": "(111)[1-10] symmetric tilt boundary", "note": "In r²SCAN, PBEsol, LAK and PBEsol+SOC: a crystal has few channels. In PBEsol+SOC: the program didn't reach its target for the k-points.", "r²SCAN": 8.49, "PBEsol": 8.92, "LAK": 8.01, "PBEsol+SOC": 8.55}, {"member": "(112)[1-10] symmetric tilt boundary", "note": "In r²SCAN, PBEsol, LAK and PBEsol+SOC: a crystal has few channels. In the transmission's longer slab r²SCAN leaves a force of 0.16 eV/Å on a relaxed atom.", "r²SCAN": 10.6, "PBEsol": 10.1, "LAK": 10.8, "PBEsol+SOC": 10.2}, {"member": "(113)[1-10] symmetric tilt boundary", "note": "In r²SCAN, PBEsol, LAK and PBEsol+SOC: a crystal has few channels. In the transmission's longer slab r²SCAN leaves a force of 0.22 eV/Å on a relaxed atom.", "r²SCAN": 23.3, "PBEsol": 20.6, "LAK": 24.6, "PBEsol+SOC": 18.4}, {"member": "(114)[1-10] symmetric tilt boundary", "note": "In r²SCAN, PBEsol, LAK and PBEsol+SOC: a crystal has few channels. In the transmission's longer slab r²SCAN leaves a force of 0.20 eV/Å on a relaxed atom.", "r²SCAN": 7.04, "PBEsol": 6.12, "LAK": 7.64, "PBEsol+SOC": 6.21}, {"member": "(201)[010] symmetric tilt boundary", "note": "Few or none of the search's random starts led straight to this form, so a lower one may well exist. In r²SCAN, PBEsol, LAK and PBEsol+SOC: a crystal has few channels. In the transmission's longer slab r²SCAN leaves a force of 0.12 eV/Å on a relaxed atom.", "r²SCAN": 5.93, "PBEsol": 5.62, "LAK": 6.04, "PBEsol+SOC": 5.83}, {"member": "(203)[010] symmetric tilt boundary", "note": "Few or none of the search's random starts led straight to this form, so a lower one may well exist. In r²SCAN, PBEsol, LAK and PBEsol+SOC: a crystal has few channels. In the transmission's longer slab r²SCAN leaves a force of 0.19 eV/Å on a relaxed atom.", "r²SCAN": 11.8, "PBEsol": 10.9, "LAK": 12.1, "PBEsol+SOC": 10.1}, {"member": "(211) twin boundary", "note": "In r²SCAN, PBEsol, LAK and PBEsol+SOC: a crystal has few channels. ", "r²SCAN": 10.7, "PBEsol": 11.6, "LAK": 10.4, "PBEsol+SOC": 12.1}, {"member": "(212) twin boundary", "note": "In r²SCAN, PBEsol, LAK and PBEsol+SOC: a crystal has few channels. In the transmission's longer slab r²SCAN leaves a force of 0.14 eV/Å on a relaxed atom.", "r²SCAN": 15.3, "PBEsol": 14.3, "LAK": 16.5, "PBEsol+SOC": 14.1}, {"member": "(213) twin boundary", "note": "In r²SCAN, PBEsol, LAK and PBEsol+SOC: a crystal has few channels. ", "r²SCAN": 16.8, "PBEsol": 15.8, "LAK": 17.0, "PBEsol+SOC": 16.6}, {"member": "(221)[1-10] symmetric tilt boundary", "note": "In r²SCAN, PBEsol, LAK and PBEsol+SOC: a crystal has few channels. ", "r²SCAN": 18.3, "PBEsol": 17.3, "LAK": 18.8, "PBEsol+SOC": 17.5}, {"member": "(301)[010] symmetric tilt boundary", "note": "In r²SCAN and PBEsol+SOC: the program didn't reach its target for the k-points. In r²SCAN, PBEsol, LAK and PBEsol+SOC: a crystal has few channels. In the transmission's longer slab r²SCAN leaves a force of 0.11 eV/Å on a relaxed atom.", "r²SCAN": 12.1, "PBEsol": 11.8, "LAK": 12.0, "PBEsol+SOC": 11.1}, {"member": "(311) twin boundary", "note": "In r²SCAN, PBEsol, LAK and PBEsol+SOC: a crystal has few channels. In the transmission's longer slab r²SCAN leaves a force of 0.13 eV/Å on a relaxed atom.", "r²SCAN": 14.7, "PBEsol": 14.6, "LAK": 15.1, "PBEsol+SOC": 15.5}, {"member": "(312) twin boundary", "note": "In r²SCAN, PBEsol, LAK and PBEsol+SOC: a crystal has few channels. ", "r²SCAN": 5.41, "PBEsol": 6.11, "LAK": 5.12, "PBEsol+SOC": 7.03}, {"member": "(314) twin boundary", "note": "In r²SCAN, PBEsol and PBEsol+SOC: the program didn't reach its target for the k-points. In r²SCAN, PBEsol, LAK and PBEsol+SOC: a crystal has few channels. In the transmission's longer slab r²SCAN leaves a force of 0.21 eV/Å on a relaxed atom.", "r²SCAN": 7.86, "PBEsol": 7.84, "LAK": 7.94, "PBEsol+SOC": 9.04}, {"member": "(321) twin boundary", "note": "In r²SCAN, PBEsol, LAK and PBEsol+SOC: a crystal has few channels. ", "r²SCAN": 27.6, "PBEsol": 24.0, "LAK": 29.5, "PBEsol+SOC": 23.3}, {"member": "(323) twin boundary", "note": "In r²SCAN, PBEsol, LAK and PBEsol+SOC: a crystal has few channels. In the transmission's longer slab r²SCAN leaves a force of 0.12 eV/Å on a relaxed atom.", "r²SCAN": 16.2, "PBEsol": 14.1, "LAK": 17.2, "PBEsol+SOC": 13.8}, {"member": "(332)[1-10] symmetric tilt boundary", "note": "In r²SCAN, PBEsol, LAK and PBEsol+SOC: a crystal has few channels. ", "r²SCAN": 32.9, "PBEsol": 28.6, "LAK": 33.0, "PBEsol+SOC": 26.9}, {"member": "(334)[1-10] symmetric tilt boundary", "note": "In r²SCAN, PBEsol and PBEsol+SOC: a crystal has few channels. In the transmission's longer slab r²SCAN leaves a force of 0.10 eV/Å on a relaxed atom.", "r²SCAN": 15.7, "PBEsol": 14.7, "PBEsol+SOC": 15.3}, {"member": "(411) twin boundary", "note": "In r²SCAN, PBEsol, LAK and PBEsol+SOC: a crystal has few channels. In PBEsol+SOC: the program didn't reach its target for the k-points.", "r²SCAN": 26.2, "PBEsol": 23.8, "LAK": 26.7, "PBEsol+SOC": 24.9}, {"member": "(413) twin boundary", "note": "In r²SCAN, PBEsol, LAK and PBEsol+SOC: a crystal has few channels. In the transmission's longer slab r²SCAN leaves a force of 0.16 eV/Å on a relaxed atom.", "r²SCAN": 28.4, "PBEsol": 27.1, "LAK": 30.4, "PBEsol+SOC": 26.9}, {"member": "(433) twin boundary", "note": "In r²SCAN, PBEsol, LAK and PBEsol+SOC: a crystal has few channels. ", "r²SCAN": 15.5, "PBEsol": 14.8, "LAK": 15.7, "PBEsol+SOC": 14.7}, {"member": "Σ5 (210)[001] symmetric tilt boundary", "note": "In r²SCAN, PBEsol, LAK and PBEsol+SOC: a crystal has few channels. ", "r²SCAN": 8.17, "PBEsol": 8.2, "LAK": 8.34, "PBEsol+SOC": 9.16}, {"member": "Σ5 (310)[001] symmetric tilt boundary", "note": "In r²SCAN, PBEsol, LAK and PBEsol+SOC: a crystal has few channels. In PBEsol and PBEsol+SOC: the program didn't reach its target for the k-points.", "r²SCAN": 8.21, "PBEsol": 8.78, "LAK": 7.42, "PBEsol+SOC": 9.45}], "agreement": {"margin": 0.02, "all methods": {"on_each_member's_sign": {"agree": 27, "disagree": 0}, "on_each_pair's_order": {"agree": 318, "disagree": 31, "too_close_to_tell": 2}}, "PBEsol against r²SCAN": {"on_each_member's_sign": {"agree": 27, "disagree": 0}, "on_each_pair's_order": {"agree": 341, "disagree": 9, "too_close_to_tell": 1}, "mean_difference": -0.863, "mean_absolute_difference_as_percent_of_the_mean_size": 7.6, "mean_absolute_difference_in_changes_between_members_as_percent_of_their_mean_size": 15.4}, "PBEsol+SOC against r²SCAN": {"on_each_member's_sign": {"agree": 27, "disagree": 0}, "on_each_pair's_order": {"agree": 328, "disagree": 22, "too_close_to_tell": 1}, "mean_difference": -0.84, "mean_absolute_difference_as_percent_of_the_mean_size": 9.9, "mean_absolute_difference_in_changes_between_members_as_percent_of_their_mean_size": 22.5}, "LAK against r²SCAN": {"on_each_member's_sign": {"agree": 26, "disagree": 0}, "on_each_pair's_order": {"agree": 315, "disagree": 9, "too_close_to_tell": 1}, "mean_difference": 0.383, "mean_absolute_difference_as_percent_of_the_mean_size": 3.8, "mean_absolute_difference_in_changes_between_members_as_percent_of_their_mean_size": 7.9}}}]}